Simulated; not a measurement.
{"what": "the F 1s, O 1s, Si 2p and In 3d XPS lines at a defect", "defect": "a vacancy of O", "passivant": "H and F", "place": "0.5 Å into the amorphous InGaZnO₄ from interface 2, amorphous InGaZnO₄ over amorphous SiO₂", "stack": "amorphous SiO₂ on amorphous InGaZnO₄ (model 2)", "model": "The clean cell has 245 atoms and is 11.0 × 11.0 Å in the plane. It repeats 14 Å of amorphous InGaZnO₄ and 13 Å of amorphous SiO₂, with no vacuum. The periodic stack has 14 Å of amorphous InGaZnO₄ and 13 Å of amorphous SiO₂, with two abrupt interfaces and no hydrogen. Both glasses were melted and quenched together, with walls to keep their cations from mixing, on the learned potential NEP89, and then annealed on the learned potential PET-MAD, while a restraint kept the layers from polarising along the normal. This one was chosen from 8 that r²SCAN relaxed, by their energies, gaps, built-in fields and odd coordinations. r²SCAN aged it by keeping whichever of 280 local disturbances lowered it, and relaxed its atoms and its period at a fixed area. It is one model of many possible local structures.", "method": "XPS binding energies by ΔSCF in VASP 6.6.1, with plane waves to 420 eV and PAW potentials, in the screened hybrid HSE06, the meta-GGA r²SCAN and the GGA PBEsol, each self-consistent. A binding energy is the total energy with one core electron taken from one atom, less the ground state's, with the atoms held. The valence electrons relax about the hole. The hole is spherical and has no spin, and the other core electrons are frozen, so there are no multiplets, spin–orbit splittings, satellites or widths. The structures were relaxed beforehand in our DFT code's HSE06. The runs have the one k-point (¼, ¼, ¼). The electron leaves the cell, and the hole's periodic images are removed by this study's own solution of Komsa and Pasquarello's model, with the layers' calculated optical permittivities. That leaves a lone hole at its nearest interface, with the thick layer on each side going on for ever, and with any layer of under 8.5 Å between them as it is. No layer has free carriers. The defect has the lowest form that a search found near its site, from starts that were built by rule or proposed by learned potentials. It's named as it was built, and its bonds show what it became. Only a few of the added and near atoms have a hole. Most near ones were picked for a bond to an added atom or for the largest change of their potential in our DFT code, so they aren't typical. Each charge has the spin that a search for lower electronic states found in our DFT code, and keeps it with the hole. Of the charges that stayed at the defect, those given are up to three that HSE06 has lowest as the Fermi level crosses the upper half of the gap of amorphous InGaZnO₄, with the one at its top, and the neutral one of a bare O vacancy. None under −4 was tried, and those over +4 only for some impurities and added protons. The defect's own images are removed by that model too, with static permittivities, and its cell is lined up with the clean stack at the far atoms. The PAW files are F, Ga_d, H, In_d, O, Si_GW and Zn. VASP's warning from BRMIX comes once, as a charged cell's run starts from neutral atoms' densities, and is harmless there. Where mixing didn't settle, a run went on by direct minimisation, and any error from FEXCP is that first try's.", "known_errors": "Against measurements, this study's HSE06 values (r²SCAN's at metals) were off on average by 0.32 eV (28.4%) in 55 shifts of atoms at interfaces or defects (with the right sign in 50 of the 51 of 0.3 eV or more), 0.33 eV (12.1%) in 16 shifts between layers (with the right sign in 16 of the 16 of 0.3 eV or more) and 0.42 eV (42% of a typical shift of 1 eV) in 38 lines counted from another element's or from a metal's Fermi level. Our marks are 25% with nine right signs in ten for each of the first two groups, and 0.5 eV for the third. By those, the first misses. Without GeO₂'s values, whose miss led us to change Ge's PAW file, the first group was 0.29 eV (26.6%) off, and the first misses. 49 more measured values have no calculated one. A measured peak's assignment to a bonding is itself often inferred, and some were measured on another shell, as Ga's and Ge's 3d. Of the shifts in the first two groups, O's 12 were 0.50 eV (32.1%) off; Si's 36 were 0.20 eV (10.8%) off; In's 2 were 0.20 eV (41%) off, too small. As a test of the frozen core, HSE06's shifts between gas molecules were set against all-electron ΔSCF in PySCF: F 1s was, on average over 9 shifts, 0.05 eV (3%) off, mostly too large; O 1s was, on average over 15 shifts, 0.02 eV (1%) off; Si 2p was, on average over 5 shifts, 0.26 eV (12%) too large; In 3d was, in one shift, within 0.01 eV (1%). In r²SCAN, a cell of twice the area moved six shifts in three clean stacks by up to 0.04 eV (4% of a shift of 1 eV), and a 4 × 4 mesh of k-points by up to 0.01. A shift between two layers includes this model's interface dipole. Its error can only be judged from the band offsets, which have the functional's own error too. In our DFT code's HSE06 its barrier for holes from amorphous InGaZnO₄ into amorphous SiO₂, as a mean over its interfaces, is 0.48 eV (30%) under one laboratory's measurement. Over this study's defects the size checks average 0.02, 0.03 and 0.07 eV at charges 0, ±1 and ±2 (about 9, 3 and 6% of the initial-state changes), though far-reaching forms have none. At ±3 and ±4, where few have one, the correction for the defect's images averages 0.4 eV (25%). No higher charge has one, so those are the least sure. ", "conventions": "A shift is positive where the binding energy is higher, and counts from a layer's mean line in the clean stack: O 1s and In 3d from that of the amorphous InGaZnO₄ and Si 2p from that of the amorphous SiO₂. A mean line is that of the layer's regular inner atoms, with their mean initial state and the mean screening of up to three of them. A shift's initial-state part is that of the core's Kohn–Sham level in the ground state, and its final-state part is the rest, which comes from how the hole is screened. Each binding energy is calculated as a difference from the same line in a gas, and put on an absolute scale by the measured F 1s at 694.23 eV in HF (as given in Huang, J. Chem. Theory Comput., 20, 7990, 2024), O 1s at 539.9 eV in H₂O (as given in Huang, J. Chem. Theory Comput., 20, 7990, 2024) and Si 2p at 107.3 eV in SiH₄ (as given in Ozaki, arXiv:1607.05544, 2016). A shift uses no measured value. The valence edge of amorphous InGaZnO₄ is its bulk's, at the layer's middle in the clean stack, in each functional's own bands, and a crystal's includes spin–orbit coupling. Its distance from this cell's last filled level is our DFT code's, with r²SCAN's for PBEsol. A measurement from the Fermi level is higher by that level's height over the edge. An IAO charge is an atom's charge in our DFT code's intrinsic atomic orbitals, in HSE06, without the hole. Atoms keep their numbers in the clean stack. A depth counts from the plane that divides two layers, which an interface's own atoms can lie on either side of. Interface 1 is amorphous InGaZnO₄ under amorphous SiO₂. Interface 2 is amorphous InGaZnO₄ over amorphous SiO₂. Added atoms follow the last. A change is an atom's binding energy with the defect, less its own in the clean stack. Places in Å count from the defect's centre, with z across the layers. In the model of the images the defect is three Gaussian charges of either sign, at that centre and 4 Å above and below it, which add up to its own and are fitted to the far atoms' levels.", "mean_lines_of_the_clean_stack": [{"line": "In 3d", "layer": "amorphous InGaZnO₄", "inner_atoms": 8, "of_which_a_hole_counts_in_the_mean": 3, "shift_eV": "the zero", "In 3d binding energy from the valence edge of amorphous InGaZnO₄, less that of gaseous InCl₃ from the vacuum, eV": {"HSE06": -10.94, "r²SCAN": -10.19, "PBEsol": -9.98}, "standard_deviation_of_their_initial_state_shifts_in_PBEsol_eV": 0.25, "slope_of_the_layer's_initial_state_shifts_along_z_in_PBEsol_eV_per_nm": -0.07, "part of the line that is screening by the other layers, in the continuum model, eV": 0.05}, {"line": "O 1s", "layer": "amorphous InGaZnO₄", "inner_atoms": 46, "of_which_a_hole_counts_in_the_mean": 3, "shift_eV": "the zero", "O 1s binding energy from the valence edge of amorphous InGaZnO₄, eV": {"HSE06": 527.93, "r²SCAN": 528.75, "PBEsol": 529.07}, "standard_deviation_of_their_initial_state_shifts_in_PBEsol_eV": 0.33, "slope_of_the_layer's_initial_state_shifts_along_z_in_PBEsol_eV_per_nm": -0.07, "part of the line that is screening by the other layers, in the continuum model, eV": 0.04}, {"line": "Si 2p", "layer": "amorphous SiO₂", "inner_atoms": 18, "of_which_a_hole_counts_in_the_mean": 3, "shift_eV": "the zero", "Si 2p binding energy from the valence edge of amorphous InGaZnO₄, eV": {"HSE06": 100.71, "r²SCAN": 101.47, "PBEsol": 101.47}, "standard_deviation_of_their_initial_state_shifts_in_PBEsol_eV": 0.28, "slope_of_the_layer's_initial_state_shifts_along_z_in_PBEsol_eV_per_nm": -0.48, "part of the line that is screening by the other layers, in the continuum model, eV": -0.09}, {"line": "O 1s", "layer": "amorphous SiO₂", "inner_atoms": 34, "of_which_a_hole_counts_in_the_mean": 3, "shift_eV": {"HSE06": 1.82, "r²SCAN": 1.83, "PBEsol": 1.73}, "O 1s binding energy from the valence edge of amorphous InGaZnO₄, eV": {"HSE06": 529.75, "r²SCAN": 530.58, "PBEsol": 530.8}, "standard_deviation_of_their_initial_state_shifts_in_PBEsol_eV": 0.21, "slope_of_the_layer's_initial_state_shifts_along_z_in_PBEsol_eV_per_nm": -0.48, "part of the line that is screening by the other layers, in the continuum model, eV": -0.09}], "the_same_atoms_in_the_clean_stack": [{"atom": "O219", "place": "3.0 Å into the amorphous InGaZnO₄ from interface 2", "bonds_angstrom": {"Zn41": 1.88, "Zn49": 1.912, "In37": 2.04}, "bond_angles_degrees": [105, 126, 128], "iao_charge": -1.18, "O 1s shift, eV": {"HSE06": -0.47, "r²SCAN": -0.44, "PBEsol": -0.41}, "parts_of_PBEsol's_shift_eV": {"initial_state": -0.39, "final_state": -0.02}}, {"atom": "Si161", "place": "0.3 Å into the amorphous SiO₂ from interface 2", "bonds_angstrom": {"O101": 1.614, "O201": 1.623, "O223": 1.651, "O137": 1.651}, "iao_charge": 1.76, "Si 2p shift, eV": {"HSE06": -0.21, "r²SCAN": -0.25, "PBEsol": -0.27}, "parts_of_PBEsol's_shift_eV": {"initial_state": 0.13, "final_state": -0.4}}, {"atom": "In31", "place": "0.1 Å into the amorphous InGaZnO₄ from interface 2", "bonds_angstrom": {"O100": 2.049, "O217": 2.118, "O124": 2.153, "O68": 2.158, "O101": 2.166}, "iao_charge": 1.27, "In 3d shift, eV": {"HSE06": 0.18, "r²SCAN": 0.17, "PBEsol": 0.16}, "parts_of_PBEsol's_shift_eV": {"initial_state": -0.11, "final_state": 0.27}}], "with_the_defect": [{"charge": "+2", "net_spin_moment_mu_B": 0, "Fermi levels at which our DFT code's HSE06 has it lowest of the charges that stayed at the defect, in eV over the valence edge of amorphous InGaZnO₄ where that layer comes nearest, in a gap of 2.62 eV": [0.0, 2.62], "place": "0.9 Å into the amorphous InGaZnO₄ from interface 2", "new_bonds_angstrom": {"In31–O227": 2.26, "Si161–F247": 1.62, "O219–H246": 0.97}, "broken_bonds_angstrom": {"In25–O115": 2.73, "Zn59–O109": 2.5}, "atoms_with_a_hole": [{"atom": "F247", "which": "added", "place": "0.3 Å into the amorphous InGaZnO₄ from interface 2", "bonds_angstrom": {"Si161": 1.616}, "iao_charge": -0.5, "F 1s binding energy from the valence edge of amorphous InGaZnO₄, eV": {"HSE06": 685.59, "r²SCAN": 686.39, "PBEsol": 686.35}}, {"atom": "O219", "which": "bonded to the added H", "place": "2.6 Å into the amorphous InGaZnO₄ from interface 2", "bonds_angstrom": {"H246": 0.969, "Zn41": 1.995, "Zn49": 2.102, "In37": 2.238}, "iao_charge": -0.97, "O 1s shift, eV": {"HSE06": 2.75, "r²SCAN": 2.68, "PBEsol": 2.47}, "parts_of_PBEsol's_shift_eV": {"initial_state": 1.79, "final_state": 0.68}, "change_eV": {"HSE06": 3.22, "r²SCAN": 3.12, "PBEsol": 2.87}, "parts_of_PBEsol's_change_eV": {"initial_state": 2.18, "final_state": 0.69}}, {"atom": "Si161", "which": "bonded to the added F", "place": "0.5 Å into the amorphous SiO₂ from interface 2", "bonds_angstrom": {"O201": 1.591, "F247": 1.616, "O137": 1.624, "O223": 1.639}, "iao_charge": 1.84, "Si 2p shift, eV": {"HSE06": 1.56, "r²SCAN": 1.48, "PBEsol": 1.34}, "parts_of_PBEsol's_shift_eV": {"initial_state": 1.58, "final_state": -0.24}, "change_eV": {"HSE06": 1.77, "r²SCAN": 1.72, "PBEsol": 1.61}, "parts_of_PBEsol's_change_eV": {"initial_state": 1.45, "final_state": 0.16}}, {"atom": "In31", "which": "3.4 Å from the defect's centre", "place": "0.1 Å into the amorphous InGaZnO₄ from interface 2", "bonds_angstrom": {"O100": 2.07, "O124": 2.156, "O68": 2.167, "O217": 2.173, "O227": 2.261, "O198": 2.376}, "iao_charge": 1.24, "In 3d shift, eV": {"HSE06": 0.85, "r²SCAN": 0.82, "PBEsol": 0.76}, "parts_of_PBEsol's_shift_eV": {"initial_state": 0.57, "final_state": 0.19}, "change_eV": {"HSE06": 0.66, "r²SCAN": 0.66, "PBEsol": 0.6}, "parts_of_PBEsol's_change_eV": {"initial_state": 0.68, "final_state": -0.08}}], "near_atoms_angstrom": {"F247": [0.9, 0.09, -0.58], "Si161": [0.05, -1.0, -1.42], "O223": [-1.49, -0.6, -1.02], "H246": [-1.88, -0.18, 0.95], "O137": [0.7, -2.36, -0.82], "In39": [1.77, -0.4, 1.89], "O219": [-2.45, -0.43, 1.69], "O231": [0.54, 1.27, 2.74], "O70": [0.39, -1.8, 2.45], "O217": [0.5, 3.09, -0.15], "O201": [0.15, -1.04, -3.01], "O68": [2.79, 1.48, 1.18], "O74": [-2.25, 2.38, 0.82], "O100": [1.44, 1.8, -2.54], "In31": [2.42, 2.31, -0.79], "Si148": [-2.82, -0.27, -1.98], "O236": [3.2, -1.42, 0.81], "Zn49": [-1.37, -1.47, 3.17], "Zn41": [-4.0, -1.28, 0.75], "O61": [-3.86, -1.43, -1.38], "In37": [-3.36, 1.49, 2.37]}, "PBEsol's initial-state changes of the near atoms' lines, with no hole, eV": {"Si161 2p": 1.45, "O223 1s": 1.21, "O137 1s": 0.92, "In39 3d": 0.86, "O219 1s": 2.18, "O231 1s": 0.66, "O70 1s": 0.75, "O217 1s": 0.53, "O201 1s": 1.06, "O68 1s": 0.69, "O74 1s": 0.68, "O100 1s": 0.54, "In31 3d": 0.68, "Si148 2p": 0.81, "O236 1s": 0.75, "Zn49 2p": 0.9, "Zn41 2p": 0.87, "O61 1s": 0.71, "In37 3d": 0.84}}], "agreement_of_the_functionals_on_the_changes": {"margin": 0.1, "all methods": {"on_each_atom's_sign": {"agree": 3, "disagree": 0}, "on_each_pair's_order": {"agree": 3, "disagree": 0}}, "r²SCAN against HSE06": {"on_each_atom's_sign": {"agree": 3, "disagree": 0}, "on_each_pair's_order": {"agree": 3, "disagree": 0}, "mean_difference": -0.05, "mean_absolute_difference_as_percent_of_the_mean_size": 2.7, "mean_absolute_difference_in_changes_between_atoms_as_percent_of_their_mean_size": 3.9}, "PBEsol against HSE06": {"on_each_atom's_sign": {"agree": 3, "disagree": 0}, "on_each_pair's_order": {"agree": 3, "disagree": 0}, "mean_difference": -0.19, "mean_absolute_difference_as_percent_of_the_mean_size": 10.1, "mean_absolute_difference_in_changes_between_atoms_as_percent_of_their_mean_size": 11.3}}, "median minutes for one hole on 32 CPUs, with each functional starting from the last one's orbitals": {"PBEsol": 6.5, "r²SCAN": 6.5, "HSE06": 68.1}, "run_times": ["single points of the ground state in VASP, in PBEsol, then r²SCAN, then HSE06, 2 runs (245 to 246 atoms): 4,567 to 8,101 s each on 32 vCPUs (AMD EPYC).", "single points with a core hole in VASP, in PBEsol, then r²SCAN, then HSE06, 19 runs (245 to 246 atoms): 3,062 to 6,587 s each on 32 vCPUs (AMD EPYC, Intel Xeon)."]}